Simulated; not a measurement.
{"formula": "YBi4S7", "space_group": "Cm", "property": "orbital make-up of the electronic states", "method": {"name": "r²SCAN+rVV10, with Löwdin's projections of the states", "program": "our DFT code", "known_error": "In our tests on 61 crystals, our DFT code and VASP agreed within 0.05 eV on a centre and 1 point on a share nine times in ten, but another choice of orbitals often changes a share by 10 to 60% of itself, and typically moves a centre by 0.1 eV, or by 0.3 for an early metal's d and 0.7 for a metal's p."}, "notes": ["Our DFT code projects the states on free atoms' orbitals, made orthogonal by Löwdin's method, and our own script averages over energy, so counts and shares are approximate.", "A shell's centre is the mean energy of the middle 80% of its filled states, over all its element's atoms, and its marks are the means around their 10% and 90% points. Its count includes its share of the bonds, so a formally empty shell has one too.", "Energies are from the Fermi level, and states are counted down to −17 eV. A shell may have gaps between its marks, so its centre is a mean and needn't be a level. Weight in a distant band can pull a mark far out, and the centre too.", "Densities of states are of both spins, and are converged to about 5%, except beside narrow peaks and in dips. Those at the Fermi level are averaged over about 0.1 eV, so beside a steep edge they take in its tail.", "The rest of the states lies in shells that aren't named, such as most elements' outer s, or in no orbital, as between the atoms. Most metals' empty p shells aren't projected on, so their neighbours' counts and shares take in part of that weight.", "The d shell of Y is wide enough to take in part of the neighbours' states, so its weight in the filled states and at the Fermi level can be too high.", "These states are calculated without spin–orbit coupling, which would split Bi 6p."], "values": {"filled_shells": {"Y 4d": {"electrons_per_atom": 1.7, "centre_eV": null, "lower_mark_eV": null, "upper_mark_eV": -2.7}, "Bi 6s": {"electrons_per_atom": 2.0, "centre_eV": -11.6, "lower_mark_eV": -15.1, "upper_mark_eV": -5.0}, "Bi 6p": {"electrons_per_atom": 2.2, "centre_eV": null, "lower_mark_eV": null, "upper_mark_eV": -2.0}, "S 3p": {"electrons_per_atom": 4.7, "centre_eV": -3.97, "lower_mark_eV": -6.4, "upper_mark_eV": -2.5}}, "states_at_the_fermi_level_per_eV_per_atom": 0.23, "mean_states_per_eV_per_atom_in_ranges_from_the_fermi_level": {"−1.5 to 0 eV": 0.055, "−0.3 to 0 eV": 0.25, "0 to 0.3 eV": 0.23, "0 to 1.5 eV": 0.55}, "shares_at_the_fermi_level_percent": {"Bi 6p": 70, "S 3p": 14, "Y 4d": 1, "Bi 6s": 1, "the rest": 14}, "states_at_the_fermi_level_per_eV_per_atom_of_its_element": {"Y 4d": 0.04, "Bi 6s": 0.005, "Bi 6p": 0.48, "S 3p": 0.055}}, "structure": {"cell": {"a": 13.609, "b": 3.987, "c": 11.879, "beta": 107.48}, "sites": [["Y", "2a", 0, 0, 0], ["Bi", "2a", 0.1108, 0, 0.4334], ["Bi", "2a", 0.2416, 0, 0.8702], ["Bi", "2a", 0.4253, 0, 0.6021], ["Bi", "2a", 0.7957, 0, 0.2567], ["S", "2a", 0.0691, 0, 0.647], ["S", "2a", 0.1513, 0, 0.217], ["S", "2a", 0.3948, 0, 0.0752], ["S", "2a", 0.4487, 0, 0.3851], ["S", "2a", 0.613, 0, 0.9399], ["S", "2a", 0.7723, 0, 0.4734], ["S", "2a", 0.844, 0, 0.7917]], "relaxed_in": "r²SCAN+rVV10", "starting_structure": "a calculated one from the Alexandria database"}, "ground_state": {"method": "r²SCAN+rVV10", "program": "our DFT code", "energy_above_hull_meV_per_atom": 75, "magnetic_order": "none"}, "notes_on_the_results": {"notes": ["Part of Y 4d lies far down, among the s bands, which pull its lower mark down to −13.6 eV, and can pull its centre too, which comes out at −5.18 eV, so neither is given as a value.", "Part of Bi 6p lies far down, among the s bands, which pull its lower mark down to −13.0 eV, and can pull its centre too, which comes out at −5.62 eV, so neither is given as a value.", "Within 1.5 eV of the Fermi level the density of states, per eV and atom and averaged over about 0.1 eV, is highest (0.83) at +1.40 eV. Unaveraged, it is under 0.002, as in a gap or a very light band, from about −1.78 to −0.53 eV.", "The remaining notes are on the crystal's structure and ground state.", "The ground state's Fermi level lies about 0.6 eV above a gap of about 1.2 eV, with 1 electron between them for every 12 atoms."]}, "run_times": {"this_property": ["Our DFT code, r²SCAN+rVV10 single point with density of states (12 atoms, 324 k-points, 1,734-point k-mesh for the density of states): 91 s on 16 vCPUs (AMD EPYC)."]}}